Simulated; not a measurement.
{"formula": "Ba7In(BO3)6", "space_group": "R-3", "property": "relaxed structure and formation energy", "method": {"name": "r²SCAN", "program": "dft", "known_error": "On oxides and halides in our tests, it missed measured formation enthalpies by 0.07 eV per atom and volumes by 1% on average. Its competing phases and elements may have used one too. Put on one zero, their energies agreed within 0.13 meV per atom in nine of ten, but about one magnetic run in fifty ended in another state."}, "notes": ["A learned potential took the relaxation's first steps, and DFT finished it. No distortion of lower symmetry was looked for, except any that an order of spins or orbitals brings, so the crystal may be unstable against one.", "The hull is built from a list of measured and predicted phases of these elements, in the same method. Most of those were relaxed by a learned potential and then loosely by DFT, which in a few left the potential's cell as it was.", "The states at the Fermi level are averaged over about 0.1 eV.", "A label such as Ba1 counts that element's sites, in the structure's order.", "Our list of phases has no other structure of this formula, so none was compared.", "Without a U, r²SCAN can turn an insulating oxide or halide with moments into a metal.", "r²SCAN can give a metal moments that are too large, or that the real one lacks, and can choose the wrong order."], "caution": "Some of these results are doubtful; see the notes after them.", "structure": {"cell": {"a": 13.118, "c": 9.694}, "sites": [["Ba", "3a", 0, 0, 0], ["Ba", "18f", 0.0413, 0.4678, 0.3038], ["In", "3b", 0, 0, 0.5], ["B", "18f", 0.0576, 0.1954, 0.2505], ["O", "18f", 0.0034, 0.2531, 0.1973], ["O", "18f", 0.0387, 0.1593, 0.3881], ["O", "18f", 0.043, 0.867, 0.1714]], "relaxed_in": "r²SCAN", "before_relaxation": {"source": "a guess, made by putting other elements into another crystal's structure, and relaxing or resizing it with learned potentials", "space_group": "R-3", "cell": {"a": 13.089, "c": 9.679}, "sites": [["Ba", "3a", 0, 0, 0], ["Ba", "18f", 0.0393, 0.4671, 0.3035], ["In", "3b", 0, 0, 0.5], ["B", "18f", 0.056, 0.1942, 0.2504], ["O", "18f", 0.0036, 0.2535, 0.1956], ["O", "18f", 0.0348, 0.1585, 0.3883], ["O", "18f", 0.0419, 0.8678, 0.1741]]}}, "values": {"formation_energy_eV_per_atom": -2.868, "energy_above_hull_meV_per_atom": 9, "cohesive_energy_eV_per_atom": 6.15, "band_gap_eV": 0.0, "states_at_fermi_level_per_eV_per_atom": 0.38, "unenhanced_sommerfeld_coefficient_mJ_per_K2_per_mol_of_atoms": 0.9, "density_g_per_cm3": 4.93, "volume_Å3_per_atom": 15.05, "magnetic_order": "ferromagnetic", "kind_of_order_is_decided_in_this_method": false, "net_moment_μB_per_formula_unit": 1.0, "dimensions_of_bonding": 3, "is_polar": false, "nearest_neighbours_Å": {"B–O": 1.37, "In–O": 2.18, "Ba–O": 2.64}, "neighbours": {"Ba1": "6 O at 2.67 Å [BaO₆ octahedron, angles 85 to 95°]", "Ba2": "9 O at 2.64 to 3.14 Å", "In": "6 O at 2.18 Å [InO₆ octahedron, angles 83 to 97°]", "B": "3 O (2 at 1.37 and 1 at 1.40 Å)", "O1": "1 B at 1.37 Å and 4 Ba (2 at 2.80, 1 at 2.91 and 1 at 3.14 Å)", "O2": "1 B at 1.40 Å, 1 In at 2.18 Å (B–O–In 136°) and 3 Ba (1 at 2.80, 1 at 2.85 and 1 at 3.11 Å)", "O3": "1 B at 1.37 Å and 3 Ba (1 at 2.64, 1 at 2.67 and 1 at 2.69 Å)"}, "shortest_distances_of_other_pairs_Å": {"Ba–B": 3.13, "Ba–In": 3.64}, "lowest_mixture_of_other_formulas": [{"formula": "Ba3In(BO3)3", "space_group": "R-3", "share_of_atoms": 0.5, "formation_energy_eV_per_atom": -2.834, "structure_is_from": "the Materials Project"}, {"formula": "Ba3(BO3)2", "space_group": "C2/c", "share_of_atoms": 0.43, "formation_energy_eV_per_atom": -3.026, "structure_is_from": "our own calculations"}, {"formula": "BaB2O4", "space_group": "P2_1/c", "share_of_atoms": 0.055, "formation_energy_eV_per_atom": -2.903, "structure_is_from": "our own calculations"}, {"formula": "O2", "space_group": "C2/m", "share_of_atoms": 0.016, "formation_energy_eV_per_atom": -0.028, "structure_is_from": "the Materials Project"}], "energy_above_that_mixture_meV_per_atom": 9}, "notes_on_the_results": {"notes": ["Through its 6 O, Ba1 shares corners with 12 Ba (Ba–O–Ba 109 to 131°) and 6 B. Through its 9 O, Ba2 shares faces with 2 Ba and 1 In, edges with 5 Ba and 3 B, and corners with 6 Ba and 3 B. Through its 6 O, In shares faces with 6 Ba, and corners with 6 B. Through its 3 O, B shares edges with 3 Ba, and corners with 4 Ba and 1 In.", "The formation energy is relative to bcc Ba, tetragonal In, α-rhombohedral B and O₂ molecules.", "The relaxed crystal is itself among the listed phases, one built by analogy with a form of Ba₇SnB₆O₁₈.", "The magnetic order is undecided, since a rougher run with opposed spins, which are slight within the atomic spheres, ended near or below parallel spins and wasn't followed up.", "Its Fermi level lies less than 0.1 eV below a gap of about 4.5 eV, with 1 hole between them for every 32 atoms. A functional without exact exchange, or a high symmetry, can spread out a carrier that the real crystal traps."]}, "run_times": {"relaxation_and_ground_state": ["The learned potential PET-MAD, first guess at the structure, which DFT may not use (32 atoms): 12 s on 4 vCPUs (AMD EPYC).", "r²SCAN single point, 12 runs: from 9 s (32 atoms, 54 k-points, spin-polarised, light settings) to 35 s (32 atoms, 6×6×6 k-mesh, spin-polarised) on 16 vCPUs (AMD EPYC), summing to 3.1 min.", "r²SCAN relaxation (32 atoms, 100 k-points, spin-polarised, 6 steps): 46 s on 16 vCPUs (AMD EPYC).", "r²SCAN single point with band energies, 3 runs (32 atoms, 6×6×6 k-mesh, spin-polarised): from 39 s (bands at 25 k-points) to 98 s (bands at 89 k-points) on 16 vCPUs (AMD EPYC), summing to 3.1 min.", "Together these used 1.9 vCPU-hours."]}}